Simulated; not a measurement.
{"formula": "Zn2Sn2Sb3P", "space_group": "C2", "property": "large polarons", "method": {"name": "r²SCAN+rVV10, by Fröhlich's model and Feynman's solution of it, from the band masses, the Born charges and the vibrations at Γ, with the response to a field in r²SCAN", "program": "dft", "known_error": "In our tests on six simple semiconductors and halides, the electrons' coupling lay within 20% of the value that follows from measurements in five (listed by Devreese, arXiv:cond-mat/0004497) and was half of it in CuCl (whose measured phonon we took from memory), and holes, edges of d or f bands and compounds of Pb, Bi or Po weren't tested."}, "notes": ["Spin–orbit coupling is left out. Where an edge is made of the levels of Sn or Sb, other than s levels, it can change that carrier's mass severalfold, and the other values change with the mass.", "Masses are in electron masses, at the polar phonons' energy from each band edge, and α is the Fröhlich coupling. The model leaves out short-range forces, which can trap a carrier whatever its α.", "Here k is in the reciprocal vectors of the cell that is given.", "The remaining notes are on the crystal's structure and ground state.", "The ground state's two gaps alone don't show whether spin–orbit coupling has inverted the bands.", "With spin–orbit coupling a gap in r²SCAN+rVV10 is usually too narrow, unless the bands are inverted, so it needn't be nearer the real one than the gap without."], "caution": "Some of these results are doubtful; see the notes after them.", "values": {"electron_frohlich_coupling": null, "electron_polaron_binding_meV": null, "electron_polaron_mass_m_e": null, "hole_frohlich_coupling": 0.067, "hole_polaron_binding_meV": 1.8, "hole_polaron_mass_m_e": 0.16, "mean_longitudinal_polar_phonon_meV": 27}, "structure": {"cell": {"a": 13.663, "b": 6.126, "c": 6.108, "beta": 116.38}, "sites": [["Zn", "4c", 0.1148, 0, 0.8399], ["Sn", "4c", 0.1212, 0.4611, 0.3856], ["Sb", "2a", 0, 0.7525, 0], ["Sb", "4c", 0.2494, 0.7282, 0.7824], ["P", "2b", 0, 0.2131, 0.5]], "relaxed_in": "r²SCAN+rVV10", "starting_structure": "a calculated one from the Open Quantum Materials Database"}, "ground_state": {"method": "r²SCAN+rVV10", "program": "dft", "energy_above_hull_meV_per_atom": 21, "magnetic_order": "none"}, "notes_on_the_results": {"notes": ["ε∞ is 15.91 and ε₀ is 17.6, and 1/ε∞ − 1/ε₀, as a mean over directions, is 0.00617. The longitudinal polar modes that screen most lie between 10 and 40 meV. One mean stands for them only roughly.", "Electrons, at Γ: the conductivity mass is 0.036, and α uses ⟨√m⟩² = 0.034. Summed over the polar modes, α is 0.03, and with a mean phonon of 27 meV the length √(ħ/2mω) is 64.6 Å. The polaron is bound by 0.71 meV, and its mass is 0.036. None of these numbers for the electrons counts as a value, since in r²SCAN+rVV10 another valley at the zone-boundary point k = (0.5, 0.5, −0.5), or a flat stretch of the band, lies within 0.05 eV of their edge, and the model leaves that out.", "Holes, at Γ: the conductivity mass is 0.15, and α uses ⟨√m⟩² = 0.21. Summed over the polar modes, α is 0.07, and with a mean phonon of 27 meV the length √(ħ/2mω) is 26.4 Å. The polaron is bound by 1.8 meV, and its mass is 0.16. With the band's anisotropy, the coupling adds to the polaron's mass, to first order, as α = 0.11 would in a round band. By direction and band, the masses run from about 0.028 to 1.8 or more, so one mass stands for them only roughly.", "Each band within 0.12 eV of an edge is calculated out to 0.4 Å⁻¹ from it, and interpolated smoothly between the calculated directions. The conductivity mass is from the carriers' mean squared speed in those bands, by Boltzmann's weights. Their kT is set to two fifths of the phonons' energy, so that a parabolic band's current would be carried at that energy.", "For the coupling and the range of masses, a band is taken as a parabola in each direction, which understates α and the polaron's mass where it flattens further out. Where it doesn't reach the phonons' energy, the parabola is fitted where it comes nearest to that, and is rough. In the coupling, a split-off band counts by its Boltzmann factor at 300 K, or is left out if it's over 0.04 eV away and flat in some direction. A polaron's mass is the conductivity mass times the factor that Feynman's whole solution gives for the ellipsoid that best fits its band.", "With so narrow a calculated gap, ε∞ and a light band's mass can be far off, and the polarons' values with them.", "Spin–orbit coupling may invert the bands, and these values, which leave it out, could then be far off.", "The remaining notes are on the crystal's structure and ground state.", "In r²SCAN+rVV10, a gap as narrow as this crystal's is often half the real one, or less."]}, "run_times": {"this_property": ["r²SCAN+rVV10 finite-difference Γ-point phonons with their ground state (8 atoms, 200 k-points): 3.2 min on 16 vCPUs (AMD EPYC).", "r²SCAN DFPT permittivity and Born charges with their ground state (8 atoms, 200 k-points, further k-points of its own for the field's response): 23 min on 4 vCPUs (Intel Xeon Platinum 8375C).", "r²SCAN+rVV10 single point with band energies (8 atoms, 96 k-points, bands at 105 k-points): 15 s on 16 vCPUs (AMD EPYC).", "r²SCAN+rVV10 single point with band energies, 3 runs (8 atoms, 96 k-points): from 17 s (bands at 23 k-points) to 19 s (bands at 22 k-points) on 4 vCPUs (AMD EPYC), summing to 54 s.", "Together these used 2.5 vCPU-hours."]}}